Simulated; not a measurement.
{"formula": "Pd2Au6Ga", "space_group": "P-1", "property": "plasma frequency and Fermi velocity", "method": {"name": "r²SCAN", "program": "The DFT code and BoltzTraP2 26.3.1", "known_error": "In our tests on 28 metals, its plasma frequencies missed the measured ones by 13% in the median and were mostly too high, most of all in the magnets Fe and FeSn, at 1.7 and 2.6 times the measured."}, "notes": ["BoltzTraP2 interpolated the bands from 5682 irreducible k-points. The sums over the Fermi surface are at 300 K, without spin–orbit coupling. The plasma frequency is Drude's, unscreened. All electrons are taken to have one mean free path λ, which isn't calculated. Correlations that make electrons heavier are left out."], "values": {"plasma_frequency_eV": 6.64, "rms_fermi_velocity_1e5_m_per_s": 9.26, "resistivity_times_mean_free_path_1e-16_ohm_m2": 10.7, "lowest_plasma_frequency_eV": 6.34, "highest_plasma_frequency_eV": 6.99, "resistivity_times_mean_free_path_along_best_axis_1e-16_ohm_m2": 9.85, "resistivity_times_mean_free_path_along_worst_axis_1e-16_ohm_m2": 11.5}, "structure": {"cell": {"a": 5.052, "b": 5.05, "c": 6.139, "alpha": 77.33, "beta": 86.58, "gamma": 80.86}, "sites": [["Pd", "2i", 0.3012, 0.6878, 0.3096], ["Au", "2i", 0.129, 0.5798, 0.7672], ["Au", "2i", 0.2346, 0.124, 0.5621], ["Au", "2i", 0.4207, 0.224, 0.1089], ["Ga", "1a", 0, 0, 0]], "relaxed_in": "r²SCAN", "starting_structure": "a calculated one from the Alexandria database"}, "ground_state": {"method": "r²SCAN", "program": "dft", "energy_above_hull_meV_per_atom": 85, "magnetic_order": "none"}, "notes_on_the_results": {"notes": ["The plasma frequency is 6.99 eV at 23° from [1−10], 6.57 at 9° from [111] and 6.34 at 9° from [10−1], with a root mean square of 6.64. On their own k-mesh, these sums have 0.33 states per eV and atom at the Fermi level.", "The resistivity times λ is 9.85 × 10⁻¹⁶ Ω m² at 10° from the normal to the ac plane, 10.9 at 15° from a and 11.5 at 14° from the normal to the ab plane, with a harmonic mean of 10.7."]}, "run_times": {"this_property": ["r²SCAN single point with band energies, 12 runs (9 atoms, 300 k-points): from 19 s to 30 s (both of those: bands at 1,010 k-points) on 16 vCPUs, summing to 5.0 min.", "BoltzTraP2, band interpolation and Boltzmann transport, 3 runs (9 atoms, 6 bands): from 12 s (254 irreducible k-points) to 32 s (2,020 irreducible k-points) on 4 vCPUs (AMD EPYC), summing to 58 s.", "BoltzTraP2, band interpolation and Boltzmann transport (9 atoms, 6 bands, 5,682 irreducible k-points): 78 s on 32 vCPUs (Intel Xeon).", "Together these used 2.1 vCPU-hours."]}}